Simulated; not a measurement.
{"formula": "K3MnCrO8", "space_group": "R3m", "property": "surface energy and band edges", "of": {"face": "(1 0 -1 1)", "terminations": ["K, with K at 0.94 Å and 3 O at 1.30 Å beneath it as cut", "K, with O at 0.24 Å beneath it as cut"]}, "method": {"name": "r²SCAN on a slab", "program": "dft"}, "notes": ["The cut breaks 28.8 K–O (2.68 to 3.33 Å) bonds per nm², for the two new faces together.", "The slab's two sides differ, so its energy and stress are their means, and any pair of numbers is in the order of the terminations.", "The slab is bare and stoichiometric. A learned potential (PET-OMat) chose its cut."], "caution": "Some of these results are doubtful; see the notes after them.", "values": {"mean_surface_energy_J_per_m2": null, "ionisation_energy_eV": null, "electron_affinity_eV": null}, "structure": {"cell": {"a": 5.755, "c": 21.16}, "sites": [["K", "3a", 0, 0, 0], ["K", "3a", 0, 0, 0.1935], ["K", "3a", 0, 0, 0.4054], ["Mn", "3a", 0, 0, 0.6066], ["Cr", "3a", 0, 0, 0.7921], ["O", "3a", 0, 0, 0.5316], ["O", "3a", 0, 0, 0.8696], ["O", "9b", 0.1547, 0.8453, 0.7653], ["O", "9b", 0.1821, 0.8179, 0.2984]], "relaxed_in": "r²SCAN", "starting_structure": "a calculated one from the Materials Project", "slab": {"atoms": 65, "thickness_A": 24.3, "surface_cell": {"a": 5.75, "b": 7.8, "gamma": 111.7}}}, "ground_state": {"method": "r²SCAN", "program": "dft", "energy_above_hull_meV_per_atom": 8, "magnetic_order": "none"}, "notes_on_the_results": {"notes": ["As cut, the slab seems to have an electric field inside, from a polar cut or from charge that passes between its sides, and it wasn't relaxed. Another termination of this face needn't have one. Such a field tilts a slab's levels, and makes its energy depend on its thickness. So its figures are unreliable, and none is given as a value.", "The remaining notes are on the crystal's structure and ground state.", "At its size, the gap in r²SCAN is typically 20 to 40% too narrow, by our tests, and can be under half the real one."], "on_the_method": {"known_error": "None applies, since it gives no value."}}, "run_times": {"this_property": ["The learned potential PET-OMat, first guess at the structure, which DFT may not use (13 atoms): 10 s on 4 vCPUs (AMD EPYC).", "The learned potential PET-OMat, screening and relaxations of candidate slabs, 6 runs (at most 128 atoms): from 2.4 min (1 face) to 5.9 min (12 faces) on 16 vCPUs (Intel Xeon), summing to 23 min.", "r²SCAN single point, 9 runs: from 11 s (13 atoms, 4×4×4 k-mesh) to 48 s (39 atoms, 16 k-points, cell with vacuum) on 4 vCPUs (Intel Xeon), summing to 4.1 min.", "r²SCAN single point, 23 runs: from 15 s (52 atoms, 6 k-points, cell with vacuum) to 10 min (130 atoms, 35 k-points, cell with vacuum) on 16 vCPUs, summing to 45 min.", "r²SCAN relaxation in a fixed cell, 2 runs (cell with vacuum): 47 s (52 atoms, 6 k-points, 7 steps) and 52 s (78 atoms, 9 k-points, 6 steps) on 16 vCPUs (Intel Xeon).", "r²SCAN single point with band energies (78 atoms, 12 k-points, bands at 17 k-points, cell with vacuum): 98 s on 16 vCPUs (Intel Xeon).", "r²SCAN single point with band energies, 2 runs (13 atoms, bands at 1 k-point): 9 s (49 k-points) and 13 s (108 k-points) on 4 vCPUs (Intel Xeon).", "HSE06 single point with band energies (13 atoms, 108 k-points, bands at 2 k-points): 49 s on 16 vCPUs (Intel Xeon).", "HSE06 single point (52 atoms, 6 k-points, cell with vacuum): 97 s on 16 vCPUs (Intel Xeon).", "Together these used 20 vCPU-hours.", "These runs were for 10 cuts of its faces together."]}}